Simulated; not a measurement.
{"material": "amorphous Sn₇₀Si₃₀ oxide", "nominal_atomic_percent": {"O": 66.67, "Si": 10.0, "Sn": 23.33}, "how_its_cells_were_made": "The learned potential PET-MAD-S 1.6 cooled 6 melts of about 100 atoms (starting temperature 3400 to 4100 K) at 75 to 90 K/ps, with its pressure corrected to DFT's, to 45% of their starting temperature, and then to 300 K in a few ps. VASP, in r²SCAN+rVV10 without spin, then relaxed each glass's atoms and volume at 0 K. Springs kept the hot anions from pairing. So fast a quench leaves more disorder than a real glass has, and the composition may really crystallise or unmix.", "cell": "Number 1 of 6. One cell's values scatter about the glass's.", "atoms_in_the_cell": {"O": 66, "Si": 10, "Sn": 23}, "structure": {"method": "A learned potential's quench, last relaxed in r²SCAN+rVV10 by our DFT code.", "cubic_cell_side_angstrom": 10.83, "positions_angstrom": {"O": [[8.15, 1.73, 5.97], [1.98, 7.46, 9.04], [8.42, 4.44, 6.23], [6.31, 5.07, 0.74], [0.3, 0.15, 2.16], [3.29, 6.27, 0.95], [7.47, 5.54, 8.71], [3.57, 9.68, 5.3], [6.36, 1.81, 2.59], [5.68, 2.33, 0.05], [4.82, 6.07, 9.34], [7.91, 8.82, 7.6], [2.65, 2.02, 2.43], [4.6, 3.67, 2.17], [1.03, 4.08, 2.9], [7.97, 6.9, 1.63], [3.44, 8.83, 10.81], [4.91, 7.48, 4.42], [10.46, 3.44, 7.21], [8.78, 0.67, 3.63], [0.25, 8.67, 7.28], [2.81, 8.32, 2.55], [7.18, 7.69, 10.19], [6.66, 2.33, 8.07], [4.7, 5.77, 6.4], [7.01, 5.47, 3.63], [8.22, 0.45, 8.8], [4.39, 3.33, 7.98], [8.54, 4.04, 1.0], [9.62, 5.51, 2.95], [5.82, 3.38, 5.68], [3.2, 1.04, 0.13], [6.13, 9.77, 5.47], [0.83, 9.01, 4.14], [10.47, 2.0, 4.75], [8.74, 9.6, 1.34], [8.25, 3.24, 3.64], [5.15, 7.99, 1.77], [3.49, 5.37, 4.09], [8.63, 1.44, 0.64], [8.63, 7.61, 4.14], [1.04, 10.75, 10.43], [2.67, 7.2, 6.08], [4.87, 8.19, 7.78], [2.03, 2.17, 8.26], [1.22, 0.19, 5.62], [9.37, 9.93, 5.65], [4.23, 10.74, 2.59], [10.01, 8.91, 9.57], [2.29, 4.87, 7.98], [8.92, 3.2, 9.5], [0.09, 2.77, 0.4], [0.41, 8.12, 1.54], [6.84, 9.52, 2.97], [10.41, 0.95, 7.65], [10.02, 6.18, 10.33], [10.09, 6.17, 7.38], [4.95, 10.73, 8.94], [2.77, 9.99, 7.76], [7.05, 6.94, 6.3], [3.08, 3.68, 10.22], [0.02, 4.96, 5.19], [6.42, 10.53, 0.49], [1.11, 6.58, 3.55], [2.44, 2.89, 5.44], [4.81, 1.16, 6.46]], "Si": [[8.82, 2.08, 4.56], [5.4, 2.53, 7.0], [3.64, 7.82, 1.2], [1.26, 8.01, 2.89], [3.89, 6.49, 5.15], [8.32, 6.42, 3.14], [9.32, 2.82, 0.18], [0.22, 5.25, 3.62], [2.91, 3.5, 8.59], [9.97, 4.85, 6.52]], "Sn": [[4.55, 1.57, 1.6], [3.0, 10.34, 9.69], [6.49, 0.97, 9.69], [4.72, 10.1, 6.95], [1.02, 2.03, 6.52], [7.65, 0.38, 2.03], [6.92, 8.58, 1.09], [6.83, 3.78, 2.28], [9.57, 9.97, 7.82], [0.07, 7.14, 8.85], [2.79, 3.61, 3.66], [1.38, 1.47, 1.0], [4.9, 9.34, 3.74], [8.12, 5.73, 10.58], [3.4, 6.53, 8.01], [6.58, 7.26, 8.32], [7.79, 8.7, 5.54], [1.8, 9.13, 6.11], [10.64, 10.79, 4.2], [8.77, 2.25, 7.78], [6.65, 5.13, 5.68], [4.43, 4.88, 0.15], [10.51, 9.62, 0.56]]}}, "density": {"method": "The volume that VASP's r²SCAN+rVV10 gave after the learned potential's quench.", "known_error": "It was 4% from the measured density (root mean square) in 45 oxide glasses and dense films.", "g_per_cm3": 5.32}, "thermal_conductivity": {"method": "Calculated by the harmonic theory of Allen and Feldman, in r²SCAN+rVV10 without spin, by our plane-wave PAW DFT code. That relaxed the cell's atoms again at its volume, to 0.003 eV/Å, and found its force constants by perturbation theory, at 500 eV and Γ. They were interpolated to 4×4×4 wavevectors, with the long-ranged forces of the Born charges. A mode's diffusivity sums its couplings to the others by the heat flux, and we gave that sum's delta function a Gaussian's standard deviation of 1.2 meV, which is four spacings of the lower half of the modes. The modes have Bose–Einstein statistics, and the structure is frozen at every temperature. Anharmonicity, the long free paths of sound waves, any electrons' heat and a film's interfaces are left out.", "known_error": "It usually reads low, and it failed its check on films. For about 55 bulk oxide glasses at room temperature, it gave a median 0.8 of the measured value, and 0.65 to 1.1 for eight in ten. About a quarter of those were measured as diffusivities, which we multiplied by our own heat capacities. For 19 oxide and nitride films the median was 0.8 too, but that range was 0.5 to 1.6, and it predicted the changes between one laboratory's films no better than assuming none. In–Zn and In–Ga–Zn oxides read 0.45 to 0.75, and no oxide of Hf or Zr could be checked. Other temperatures are nearly unchecked, and the cold values can be much lower still, as Si₃N₄'s was at 100 K.", "at_300_k_w_per_m_k": 0.705, "along_x_y_and_z_at_300_k_w_per_m_k": [0.666, 0.735, 0.712], "by_temperature_w_per_m_k": {"100 K": 0.401, "150 K": 0.526, "200 K": 0.609, "250 K": 0.665, "300 K": 0.705, "400 K": 0.754, "500 K": 0.783, "600 K": 0.8}}, "dielectric_response": {"method": "Perturbation theory in r²SCAN+rVV10 by our DFT code, on a shifted 2×2×2 mesh, with the ions' part from the harmonic modes at Γ. One soft mode can dominate that part in a cell.", "known_error": "These weren't themselves checked against measurements. In 356 oxide cells both constants were a median 2% above those of a method in VASP, whose static constant erred by about 25% against measured oxides. That one was 1.6 to 1.8 times too high for five of nine films with much La or Zr, and only 0.4 to 0.6 of the four highest measured constants, those of Nb₂O₅, SrTa₂O₆, LaLuO₃ and a bismuth borate.", "electronic_dielectric_constant": 3.6, "static_dielectric_constant": 12.0, "mean_born_charges_e": {"O": -1.93, "Si": 3.42, "Sn": 4.05}}, "run_times": ["r²SCAN+rVV10 relaxation, perturbation theory with a field and Allen–Feldman sums in our DFT code (99 atoms): 353 s on 16 vCPUs (AMD EPYC)."]}